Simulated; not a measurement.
{"layers_of": "WCp", "formula": "WC5H5", "series": "Only the coverage changes.", "abbreviations": {"Cp": "cyclopentadienyl, C5H5"}, "face": "W(110)", "about": "Part of a network of reactions for the thermal atomic layer deposition of W on itself. The slab was cut from the crystal at rev-vdW-DF2's lattice (a = 3.172 Å), and is 6.7 Å thick, with its lowest 50% of atoms held. In rev-vdW-DF2's tests of this slab with Cl, CO and an adatom, a finer k-mesh than the energies' moved an energy of adsorption by up to 0.04 eV (2.1%), a wider cell (where the site was the same) by 0.010 eV (0.5%), and more held layers by 0.02 eV (0.8%), where the percentages are of those energies' mean size.", "method": "Plane-wave PAW DFT in our DFT code. rev-vdW-DF2 made the structures and vibrations, from starts that learned potentials proposed, and r²SCAN+rVV10, optB88-vdW and RPBE are single points on those structures. optB88-vdW is close kin to rev-vdW-DF2, so their agreement shows little. RPBE has no dispersion, so it binds large fragments too weakly, to the slab and to each other. A star marks what is adsorbed. Energies are electronic, with no zero-point energy unless they say so. PET-MAD ran with D3 dispersion. The slab is W64, with its lowest 32 atoms held, in a cell of 1.14 nm² by 27.5 Å, with a dipole correction. Its k-mesh is 3×3 for structures and 3×3 for energies, which are extrapolated from a Gaussian smearing of 0.2 eV. Each energy had a search for lower electronic states. rev-vdW-DF2's also tested for a magnet, and the other methods have spin only where it found one. Each layer is the lowest that was found with every copy whole and touching the slab, and with no atom of the slab over about 1.8 Å from its site. It has to repeat with the cell, so an order that doesn't fit is missed. Copies may not come within bonding distance, of about 1.25 single bonds, except by metal, Si or B atoms, or as bare P. Nothing here tests a layer against breaking up, or against a compound of the film. The cell holds only a few copies, and some counts can't pack evenly in it. So where the binding jumps, and by how much, depends on the cell as well as on the ligand. ", "known_errors": ["Against 9 binding energies of H, O and small molecules on Ru, Rh and Ir, derived from measurements, the mean absolute error was 0.33 eV (29% of the mean size) in rev-vdW-DF2, 0.49 (43%) in r²SCAN+rVV10, 0.33 (29%) in optB88-vdW and 0.29 (25%) in RPBE. In rev-vdW-DF2, all of them were too strong. RPBE's error is mostly that of NH₃ and two alkanes, which it binds too weakly or not at all. In rev-vdW-DF2, 7 differences between them of over 0.2 eV (0.61 on average) were 25% off, and 100% had the right sign. So rev-vdW-DF2 missed our pass mark (0.2 eV and 25%, with differences under 50% off and 85% right in sign). Trends between faces are barely tested. No measured case had a halogen, a precursor or a large ligand, or was on Mo or a compound.", "Against the 7 densest layers seen in vacuum on Ru and Rh, the mean absolute error was 0.10 of a layer (17% of the mean size) in rev-vdW-DF2, 0.14 (23%) in r²SCAN+rVV10, 0.10 (17%) in optB88-vdW and 0.08 (14%) in RPBE. Ours end where one more molecule binds by under 30 kT, partly at assumed temperatures, and Cl's and Br's were 56% and 31% too dense in rev-vdW-DF2, though slow sticking may limit the measured ones. Against 2 measured falls of binding with coverage on Ru, the mean absolute error was 0.18 eV (41% of the mean size) in rev-vdW-DF2, 0.15 (34%) in r²SCAN+rVV10, 0.18 (40%) in optB88-vdW and 0.07 (16%) in RPBE. So rev-vdW-DF2 met our pass mark (20% in the layers, and 0.2 eV and 50% in the falls). No measured case was of a large ligand, or on Mo or a compound.", "For 42 random fragments and faces, a search twice as long from another seed differed by 0.010 eV a copy on average over 216 counts (4% of their mean change with coverage), and 0.24 at worst, where no atom of the slab had moved by over 0.8 Å. Where one had, it was 0.037 eV a copy on average over 69 counts (11% of their mean change with coverage), and 0.23 at worst.", "In 54 random cases with no spin in the narrower cells, VASP's r²SCAN+rVV10 gave the changes in a copy's mean energy with coverage within 0.011 eV of this program's on average (2.4% of their mean size), and 0.05 eV at worst."], "search": "At each count the learned potential PET-MAD began 64 to 96 relaxations, of ordered and random arrangements and of changes to the lowest. Another learned potential also ranked the lowest, with short anneals. DFT relaxed up to 5 of each count, and a lower one may exist.", "reaction": "W(solid) + 5 CH4(g) → W(Cp)* + 7.5 H2(g)", "how_to_read": "A further copy's energy is the mean for those added since the row before. Structures have z from the clean slab's highest atom, and leave out H. Distances between copies leave out H.", "clean_face_in_rev-vdW-DF2": {"sides_Å": [[10.99, 0.0], [-3.66, 10.36]], "repeats_of_its_smallest_cell": 16, "work_function_eV": 5.02, "highest_atoms_Å": "W 0.00 0.00 -2.17; W -0.92 2.59 -2.17; W -1.83 5.18 -2.17; W -2.75 7.77 -2.17; W 2.75 0.00 -2.17; W 1.83 2.59 -2.17; W 0.92 5.18 -2.17; W 0.00 7.77 -2.17; W 5.49 0.00 -2.17; W 4.58 2.59 -2.17; W 3.66 5.18 -2.17; W 2.75 7.77 -2.17; W 8.24 0.00 -2.17; W 7.32 2.59 -2.17; W 6.41 5.18 -2.17; W 5.49 7.77 -2.17; W 0.92 1.30 0.00; W 0.00 3.88 0.00; W -0.92 6.47 0.00; W -1.83 9.06 0.00; W 3.66 1.30 0.00; W 2.75 3.88 0.00; W 1.83 6.47 0.00; W 0.92 9.06 0.00; W 6.41 1.29 0.00; W 5.49 3.89 0.00; W 4.58 6.47 0.00; W 3.66 9.06 0.00; W 9.16 1.29 0.00; W 8.24 3.88 0.00; W 7.32 6.47 0.00; W 6.41 9.06 0.00"}, "layers": [{"copies": 1, "per_nm²": 0.9, "each_further_copy_eV": {"rev-vdW-DF2": 4.87, "r²SCAN+rVV10": 5.37, "optB88-vdW": 4.8, "RPBE": 5.95, "range": "1.15 eV, 22% of their mean size (0.57 eV without RPBE)", "signs": "agree"}, "in_rev-vdW-DF2": {"copies_by_their_bonds": {"W to 4 W": 1}, "bonds_to_the_slab_Å": {"W–W": "2.52 to 2.84"}, "mean_bader_charge_e": 0.06, "work_function_eV": 4.51, "largest_move_of_a_slab_atom_Å": 0.12, "structure_Å": "W -0.93 2.59 1.89; C -1.55 1.80 4.02; C -2.02 3.15 3.94; C -0.89 4.00 3.88; C 0.28 3.19 3.91; C -0.12 1.83 4.00"}}, {"copies": 2, "per_nm²": 1.8, "each_further_copy_eV": {"rev-vdW-DF2": 4.1, "r²SCAN+rVV10": 4.64, "optB88-vdW": 4.17, "RPBE": 6.04, "range": "1.94 eV, 41% of their mean size (0.54 eV without RPBE)", "signs": "agree"}, "mean_of_all_copies_eV": {"rev-vdW-DF2": 4.49, "r²SCAN+rVV10": 5.0, "optB88-vdW": 4.48, "RPBE": 6.0}, "in_rev-vdW-DF2": {"copies_by_their_bonds": {"W to 4 W": 1, "C to 1 W (×2); C to 3 W; H to 1 W; W to 4 W": 1}, "bonds_to_the_slab_Å": {"C–W": "2.26 to 2.57", "H–W": "2.12", "W–W": "2.51 to 3.03"}, "to_the_nearest_other_copy_Å": "2.65", "contacts_of_bonding_length_between_copies": {"W–W": 1}, "mean_bader_charge_e": -0.42, "work_function_eV": 3.83, "largest_move_of_a_slab_atom_Å": 0.18, "structure_Å": "W 11.79 5.17 2.04; C 11.13 6.09 4.15; C 11.25 4.67 4.32; C 12.62 4.32 4.11; C 13.35 5.51 3.85; C 12.43 6.61 3.85; W 9.14 5.16 1.96; C 5.57 4.33 2.33; C 6.65 4.04 3.21; C 7.46 5.18 3.43; C 7.02 6.26 2.51; C 5.73 5.74 1.86"}}, {"copies": 3, "per_nm²": 2.6, "each_further_copy_eV": {"rev-vdW-DF2": 4.06, "r²SCAN+rVV10": 4.61, "optB88-vdW": 4.02, "RPBE": 5.7, "range": "1.68 eV, 37% of their mean size (0.59 eV without RPBE)", "signs": "agree"}, "mean_of_all_copies_eV": {"rev-vdW-DF2": 4.35, "r²SCAN+rVV10": 4.87, "optB88-vdW": 4.33, "RPBE": 5.9}, "in_rev-vdW-DF2": {"copies_by_their_bonds": {"W to 4 W": 2, "C to 1 W (×2); C to 3 W; H to 1 W; W to 4 W": 1}, "bonds_to_the_slab_Å": {"C–W": "2.30 to 2.56", "H–W": "2.08", "W–W": "2.50 to 3.19"}, "to_the_nearest_other_copy_Å": "2.65 to 2.78", "contacts_of_bonding_length_between_copies": {"W–W": 3}, "mean_bader_charge_e": -0.29, "work_function_eV": 3.61, "largest_move_of_a_slab_atom_Å": 0.17, "structure_Å": "W 11.72 5.16 2.17; C 11.15 5.91 4.38; C 12.30 5.07 4.48; C 13.38 5.72 3.81; C 12.89 6.96 3.28; C 11.51 7.07 3.64; W 9.08 5.11 2.04; C 5.49 4.38 2.39; C 6.49 4.13 3.34; C 7.38 5.22 3.48; C 6.98 6.27 2.49; C 5.69 5.75 1.85; W -0.69 2.62 2.12; C -1.35 0.63 3.28; C -1.90 1.71 4.03; C -0.83 2.49 4.54; C 0.39 1.90 4.11; C 0.07 0.75 3.33"}}, {"copies": 4, "per_nm²": 3.5, "each_further_copy_eV": {"rev-vdW-DF2": 3.91, "r²SCAN+rVV10": 4.47, "optB88-vdW": 3.92, "RPBE": 5.94, "range": "2.03 eV, 45% of their mean size (0.56 eV without RPBE)", "signs": "agree"}, "mean_of_all_copies_eV": {"rev-vdW-DF2": 4.24, "r²SCAN+rVV10": 4.77, "optB88-vdW": 4.22, "RPBE": 5.91}, "in_rev-vdW-DF2": {"copies_by_their_bonds": {"W to 4 W": 2, "C to 1 W; H to 1 W; W to 4 W": 1, "C to 2 W (×2); H to 1 W (×2); W to 4 W": 1}, "bonds_to_the_slab_Å": {"C–W": "2.28 to 2.45", "H–W": "2.06 to 2.09", "W–W": "2.60 to 3.17"}, "to_the_nearest_other_copy_Å": "2.72 to 2.77", "contacts_of_bonding_length_between_copies": {"W–W": 5}, "mean_bader_charge_e": -0.28, "work_function_eV": 3.51, "largest_move_of_a_slab_atom_Å": 0.15, "structure_Å": "W 3.56 5.25 2.24; C 3.61 4.83 4.60; C 2.40 5.51 4.31; C 1.60 4.66 3.49; C 2.32 3.46 3.27; C 3.57 3.56 3.95; W 5.40 7.84 2.24; C 5.81 7.93 4.60; C 4.76 8.85 4.31; C 5.30 9.88 3.48; C 6.68 9.60 3.27; C 6.99 8.39 3.95; W 6.34 5.23 2.18; C 6.74 4.07 4.33; C 7.16 3.23 3.27; C 8.22 3.90 2.56; C 8.49 5.12 3.27; C 7.57 5.23 4.33; W 2.68 7.81 2.10; C 0.27 8.11 2.98; C 1.29 8.80 3.68; C 1.60 10.00 2.98; C 0.54 10.24 1.97; C -0.32 9.02 1.97"}}, {"copies": 5, "per_nm²": 4.4, "each_further_copy_eV": {"rev-vdW-DF2": 8.13, "r²SCAN+rVV10": 8.76, "optB88-vdW": 8.33, "RPBE": 10.55, "range": "2.42 eV, 27% of their mean size (0.63 eV without RPBE)", "signs": "agree"}, "mean_of_all_copies_eV": {"rev-vdW-DF2": 5.02, "r²SCAN+rVV10": 5.57, "optB88-vdW": 5.05, "RPBE": 6.84}, "in_rev-vdW-DF2": {"copies_by_their_bonds": {"W to 4 W": 3, "C to 1 W (×2); C to 3 W; H to 1 W; W to 4 W": 2}, "bonds_to_the_slab_Å": {"C–W": "2.25 to 2.48", "H–W": "2.10 to 2.12", "W–W": "2.52 to 3.24"}, "to_the_nearest_other_copy_Å": "2.22 to 2.28", "contacts_of_bonding_length_between_copies": {"C–W": 7, "W–W": 4, "H–W": 3}, "mean_bader_charge_e": -0.35, "work_function_eV": 3.57, "largest_move_of_a_slab_atom_Å": 0.17, "structure_Å": "W -2.51 7.86 2.10; C -1.04 8.10 3.85; C -2.05 8.78 4.63; C -2.63 7.85 5.51; C -2.00 6.59 5.32; C -1.04 6.72 4.31; W 8.41 0.15 2.24; C 9.50 1.96 3.29; C 10.26 0.77 3.50; C 9.49 -0.11 4.33; C 8.25 0.52 4.58; C 8.24 1.80 3.94; W 4.22 2.55 2.19; C 2.28 2.18 3.42; C 3.13 2.92 4.29; C 4.28 2.12 4.55; C 4.14 0.89 3.85; C 2.89 0.91 3.15; W 3.67 5.23 2.13; C 3.34 8.73 2.50; C 3.72 7.75 3.54; C 2.79 6.61 3.56; C 1.89 6.78 2.39; C 2.08 8.19 1.79; W 5.50 7.83 2.18; C 5.75 4.16 2.45; C 5.36 5.06 3.56; C 6.22 6.23 3.52; C 7.24 6.05 2.46; C 7.03 4.69 1.77"}}, {"copies": 6, "per_nm²": 5.3, "each_further_copy_eV": {"rev-vdW-DF2": 6.88, "r²SCAN+rVV10": 7.55, "optB88-vdW": 6.78, "RPBE": 9.22, "range": "2.44 eV, 32% of their mean size (0.77 eV without RPBE)", "signs": "agree"}, "mean_of_all_copies_eV": {"rev-vdW-DF2": 5.33, "r²SCAN+rVV10": 5.9, "optB88-vdW": 5.33, "RPBE": 7.23}, "in_rev-vdW-DF2": {"copies_by_their_bonds": {"W to 4 W": 4, "C to 2 W (×2); H to 1 W (×2); W to 4 W": 1, "C to 1 W; C to 2 W (×2); H to 1 W; W to 4 W": 1}, "bonds_to_the_slab_Å": {"C–W": "2.11 to 2.59", "H–W": "1.89 to 2.11", "W–W": "2.61 to 3.36"}, "to_the_nearest_other_copy_Å": "2.31 to 2.64", "contacts_of_bonding_length_between_copies": {"C–W": 5, "W–W": 9}, "mean_bader_charge_e": -0.35, "work_function_eV": 3.67, "largest_move_of_a_slab_atom_Å": 0.16, "structure_Å": "W 4.57 2.59 2.30; C 7.02 1.59 4.03; C 7.09 1.52 5.40; C 5.88 0.92 5.89; C 5.08 0.59 4.81; C 5.74 1.07 3.59; W 3.81 5.13 2.36; C 3.91 5.08 4.64; C 2.52 5.14 4.58; C 1.98 3.83 4.33; C 3.09 2.85 4.33; C 4.31 3.71 4.35; W 2.03 2.52 2.31; C -0.45 1.22 1.78; C -0.21 2.02 3.00; C 0.73 1.35 3.81; C 1.39 0.36 3.02; C 0.54 0.04 1.84; W 5.45 7.75 2.27; C 5.13 8.67 6.02; C 3.97 8.29 5.34; C 4.03 8.79 3.98; C 5.31 9.49 3.88; C 5.95 9.42 5.15; W 6.51 5.33 2.29; C 6.86 5.32 4.72; C 7.89 4.50 4.24; C 8.72 5.26 3.39; C 8.22 6.59 3.37; C 7.03 6.63 4.16; W 2.87 7.76 2.16; C -0.14 6.85 1.76; C 0.76 6.61 2.86; C 1.10 7.85 3.47; C 0.67 8.90 2.53; C -0.44 8.32 1.69"}}], "denser_layers": "With 7 copies PET-MAD's relaxations left no such layer: a copy broke up (45 starts); two copies came within bonding distance (19 starts). DFT didn't try that count. So the last row is where the search ended, and a real layer may saturate before or after it.", "unevenness": "In rev-vdW-DF2 these counts lie above patches of a thinner and a denser layer: 2 (0.50 eV a cell), 3 (0.33 eV a cell), 5 (0.62 eV a cell). Either the copies gather into islands, or the cell or the search missed a lower arrangement.", "whether_the_methods_agree_on_further_copies": {"margin_eV": 0.05, "on_each_member's_sign": {"agree": 6, "disagree": 0}, "on_each_pair's_order": {"agree": 11, "disagree": 2, "too_close_to_tell": 2}}, "run_times": ["a search for a fragment's layers with the learned potential PET-MAD (141 atoms): 2,693 s on 16 vCPUs (AMD EPYC).", "anneals by molecular dynamics, and relaxations with a learned potential, and not DFT, 6 runs (75 to 130 atoms): 98 to 149 s each on one shared H100.", "relaxations with a learned potential, and not DFT, 6 runs (75 to 130 atoms): 2 to 3 s each on one shared H100.", "rev-vdW-DF2 relaxation of a slab in our DFT code, 15 runs (64 to 97 atoms): 78 to 2,423 s each on 16 vCPUs (AMD EPYC, Intel Xeon).", "rev-vdW-DF2 single point on a slab in our DFT code, with a search for lower electronic states, 8 runs (64 to 130 atoms): 57 to 953 s each on 16 vCPUs (AMD EPYC, Intel Xeon).", "r²SCAN+rVV10 single point on a slab in our DFT code, with a search for lower electronic states, 7 runs (64 to 130 atoms): 169 to 732 s each on 16 vCPUs (AMD EPYC, Intel Xeon).", "optB88-vdW single point on a slab in our DFT code, with a search for lower electronic states, 7 runs (64 to 130 atoms): 48 to 158 s each on 16 vCPUs (AMD EPYC, Intel Xeon).", "RPBE single point on a slab in our DFT code, with a search for lower electronic states, 7 runs (64 to 130 atoms): 50 to 119 s each on 16 vCPUs (AMD EPYC, Intel Xeon).", "rev-vdW-DF2 relaxation of a slab in our DFT code, 8 runs (108 to 130 atoms): 374 to 1,205 s each on 32 vCPUs (Intel Xeon)."]}